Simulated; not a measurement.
{"formula": "HfO2", "space_group": "P2_1/c", "property": "point defect", "of": {"defect": "Ag on Hf's site"}, "method": {"name": "r²SCAN supercell at one k-point, searched from several starting structures in PBEsol, relaxed in VASP, given its energies by single points in our DFT code, corrected for its size, and set against HSE06's band edges, with VASP's changes of energy in a larger supercell of 144 atoms", "program": "VASP 6.6.1 for the supercells' structures, with our DFT code for their energies, our DFT code for the band edges and the permittivity, and pydefect 0.10.1 for the correction", "known_error": "Twenty-nine levels of Ti to Cu, nearly all in tetrahedral semiconductors, were 0.2 eV from measured ones on average, but both in gaps of over 3.5 eV were 0.8 too high; formation energies were 0.5 eV off for Schottky and Frenkel pairs, nearly all in halides, and a like calculation of neutral oxygen vacancies was 0.8 eV off; those tests had no larger supercell and no 4d or 5d guest. All those tests but the oxygen vacancies' had VASP's energies for the supercells, and not our DFT code's. The cells weren't relaxed again in our DFT code, which would usually change the energies only slightly. A capture's relaxation and emission peak are more sensitive to that."}, "notes": ["Charges from +1 to −3 were calculated, in a supercell of 72 atoms whose images lie 9.5 Å apart. There, at one mean-value k-point, away from Γ, VASP relaxed 53 defect structures with PBEsol, and then, with r²SCAN, the best at each charge that the defect held. A relaxation stops, often at its first step in the second functional, once it is predicted to gain under 4 meV more in the first or 8 meV in the second, and that gain is counted. One that runs out of steps may have up to 50 meV left. The size correction (after Kumagai and Oba) uses a static permittivity of 15 to 20 by axis.", "Where Ag has a partly filled d or f shell, its levels are less sure, since r²SCAN misplaces such a shell.", "Each charge's spin was chosen at a k-point that splits degenerate levels, and in PBEsol unless another came close there, so a higher one may be the true one. Only the nearest neighbours are listed, so longer bonds may be left out. HSE06 often makes so wide a gap too narrow, by a few tenths of an eV or, in the widest, by over 2 eV, so levels may lie further from one edge or both than is given, and one just inside the true gap may be missed. The edges' error also passes into the formation energies of charged states, and of those with a shallow or localised carrier.", "The remaining notes are on the crystal's structure and ground state.", "The gap in r²SCAN is typically 20 to 30% too narrow, by our tests."], "caution": "Some of these results are doubtful; see the notes after them.", "values": {"host_band_gap_eV": 5.69, "stable_charges": null, "transition_levels": [{"charges": "+1/0", "above_valence_band_eV": null, "below_conduction_band_eV": null}, {"charges": "0/-1", "above_valence_band_eV": null, "below_conduction_band_eV": null}, {"charges": "-1/-2", "above_valence_band_eV": null, "below_conduction_band_eV": null}, {"charges": "-2/-3", "above_valence_band_eV": 3.03, "below_conduction_band_eV": 2.65}], "formation_energy_with_fermi_level_at_valence_band_top_eV": {"+1": null, "0": null, "-1": 5.35, "-2": 7.58, "-3": 10.61}, "formation_energy_with_fermi_level_in_mid_gap_eV": 1.89, "growth_for_these_energies": {"favours_the_defect": "most", "chemical_potentials_from_elements_at_0_K_eV": {"Ag": 0.0, "Hf": -9.21}, "in_equilibrium_with": ["elemental Ag", "O₂ gas at 1000 K and 1 bar"]}, "unpaired_electrons": {"+1": 0, "0": null, "-1": 0, "-2": 1, "-3": 0}, "capture_of_a_carrier": {"charge_before": -3, "captures": "hole", "zero_phonon_line_eV": 3.03, "relaxation_energy_eV": 0.93, "mean_phonon_energy_meV": 53, "huang_rhys_factor": null, "classical_barrier_to_nonradiative_capture_eV": 1.2, "emission_peak_if_radiative_eV": 2.11, "emission_width_at_300_K_eV": 0.59}}, "structure": {"cell": {"a": 5.115, "b": 5.181, "c": 5.296, "beta": 99.48}, "sites": [["Hf", "4e", 0.2238, 0.0419, 0.2918], ["O", "4e", 0.0519, 0.7424, 0.5216], ["O", "4e", 0.4302, 0.1667, 0.6556]], "relaxed_in": "r²SCAN", "starting_structure": "a measured one from the Crystallography Open Database"}, "ground_state": {"method": "r²SCAN", "program": "our DFT code", "energy_above_hull_meV_per_atom": 0, "magnetic_order": "none"}, "notes_on_the_results": {"notes": ["Aligned by the mean electrostatic potential, HSE06's valence-band top lies 0.69 eV below r²SCAN's, and its conduction-band bottom 0.45 eV above r²SCAN's, whose gap is 4.55 eV with the supercell's settings. These values leave out spin–orbit coupling, which hardly changes the ground state's gap. Unless it is said below, a deep level stays put while those edges move, so its depth changes by that edge's shift.", "The formation energies and levels are from single points in our DFT code with r²SCAN, at the same k-point, on the structures that VASP relaxed: the perfect cell's and the defect's at charges of +1, 0, −1, −2 and −3. The elements' energies are our DFT code's too, as the chemical potentials are. The structures, the spins, the orbitals that decide which states count, the changes in the larger supercell and the relaxation that follows a capture are VASP's. So are r²SCAN's own gap and band edges above, and the energy by which the perfect crystal traps a carrier, which therefore compares only roughly with the energies here.", "With r²SCAN, VASP also relaxed the states that are stable or nearly so in a larger supercell, of 144 atoms whose images lie 12.4 Å apart, and corrected them likewise. That changed their energies by +0.05 eV at +1, +0.05 eV at 0, +0.03 eV at −1, 0.00 eV at −2 and −0.03 eV at −3. The results include those changes, while the structures, the relaxation that follows a capture and any other state's energy are the first cell's.", "At a charge of −3, it has 7 O at 2.24 to 2.50 Å, where Hf had 7 O at 2.04 to 2.25 Å. At a charge of −2, with one unpaired electron and 48% of the atoms' spin on one Ag, it has 4 O at 2.07 to 2.24 Å, where Hf had 7 O at 2.04 to 2.25 Å (of which 3 O are now 2.69 to 2.80 Å away), and lies 0.5 Å off the site. At a charge of −1, it has 4 O at 1.97 to 2.05 Å, where Hf had 7 O at 2.04 to 2.25 Å (of which 3 O are now 2.83 to 2.97 Å away), and lies 0.7 Å off the site. At a charge of 0, with one unpaired electron and 74% of the atoms' spin on one Ag and two O, it has 6 O at 1.99 to 2.24 Å, where Hf had 7 O at 2.04 to 2.25 Å (of which 1 O is now 2.77 Å away), and lies 0.3 Å off the site. At a charge of +1, it has 6 O at 2.00 to 2.15 Å, where Hf had 7 O at 2.04 to 2.25 Å (of which 1 O is now 2.79 Å away), and lies 0.3 Å off the site.", "At a charge of −3 the defect can capture a hole from the valence-band top, which frees 3.03 eV. The atoms then move, by 5.1 amu^½ Å in mass-weighted distance, and give 0.93 eV to phonons, so the emission peaks at 2.11 eV. Of that relaxation, 0.34 eV is the correction for the cell's size, mostly for the ions' polarisation beyond it. The motion and its forces are only those within the cell. By the forces that set off that motion, the phonons' mean energy is 53 meV, and so the Huang–Rhys factor is 17. That makes the band 0.52 eV wide at half its height in the cold, and 0.59 eV at 300 K. The two states' parabolas cross 1.2 eV up, which is the classical barrier to capture without light. Any error in HSE06's gap passes into these energies. Stiff modes rule the phonons' mean energy, and far softer ones the atoms' motion, so that Huang–Rhys factor can't be trusted. This isn't the light of a transition within Ag's own d or f shells, which wasn't calculated. The hole is taken from its band's edge, though by this method it first traps itself in this crystal, by 0.40 eV, which would lower the zero-phonon line by as much. In our tests in GaN, this method's emission peaks were 0.15 to 0.9 eV too low.", "This method gives each carrier all of its band edge's move from r²SCAN to HSE06, or none of it, though a carrier may really take a part. Carriers that several atoms near the defect share, or that spread widely only in the larger supercell, are given none, which may leave the calculated state too low at a charge of +1, 0 and −1. So the energy at a charge of +1 or 0 turns on that, and isn't settled. That leaves the list of stable charges and the levels (+1/0) and (0/−1) unsettled.", "O₂ is taken as no richer than at 1000 K and 1 bar, and all else is at 0 K. With the Fermi level near enough to the conduction-band bottom its energy is below zero, so it would form until it had pushed the Fermi level back.", "At some charges this defect may be lower with a carrier that traps itself beside it, since such a trap wasn't sought at every charge. So the values that this is likeliest to change aren't given, and the others are for the structures that were found."]}, "run_times": {"this_property": ["Our DFT code, r²SCAN single point, 7 runs: from 15 s (12 atoms, 72 k-points) to 2.8 min (72 atoms, 1 k-point, spin-polarised) on 4 vCPUs (Intel Xeon), summing to 7.0 min.", "Our DFT code, HSE06 single point with band energies (12 atoms, 40 k-points, bands at 5 k-points): 63 s on 16 vCPUs (Intel Xeon).", "Our DFT code, r²SCAN single point with band energies (12 atoms, 126 k-points, bands at 4 k-points): 15 s on 4 vCPUs (Intel Xeon).", "Our DFT code, r²SCAN DFPT Γ-point phonons, permittivity and Born charges with their ground state (12 atoms, 72 k-points, further k-points of its own for the field's response): 29 s on 16 vCPUs (Intel Xeon).", "pydefect, finite-size charge corrections, 61 runs: 2 to 3 s each on 4 vCPUs, summing to 2.2 min.", "Its runs, timed or not, include those on the perfect crystal, and any on an element, but not those behind its hull of competing phases."]}}